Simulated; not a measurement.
{"formula": "Na2V3Br8", "space_group": "R-3m", "property": "Bader charges", "method": {"name": "r²SCAN+U+rVV10 (U = 1 eV on V), with Bader's analysis of the density", "program": "our DFT code", "known_error": "In our tests on over 100 crystals, our DFT code's and VASP's mean charges of an element differed by 0.01 e in the median, and by about 0.3 e at most, in perchlorates, where our DFT code's match a calculation with all the electrons."}, "notes": ["Sites are numbered by element in the order of the structure's list, and are given only where an element's atoms differ by 0.05 e or more.", "A Bader charge is not an oxidation state: in a salt it's usually smaller, and in an alloy it also counts how the atoms share the space.", "Our own script averages the atoms' charges, and gives any maximum of the density on a bond between two like atoms of a non-metal or metalloid to those atoms.", "The remaining notes are on the crystal's structure and ground state.", "In our tests on five chlorides and bromides, the gap in r²SCAN with a U was up to 1.5 eV too narrow.", "r²SCAN+U+rVV10 can choose the wrong magnetic order, or give one to a crystal that really has none."], "caution": "The crystal's structure or ground state is in some doubt; see the notes after the results.", "structure": {"cell": {"a": 7.667, "c": 20.638}, "sites": [["Na", "6c", 0, 0, 0.3374], ["V", "9d", 0.5, 0, 0.5], ["Br", "6c", 0, 0, 0.0944], ["Br", "18h", 0.1618, 0.8382, 0.2393]], "relaxed_in": "r²SCAN+U+rVV10 (U = 1 eV on V)", "starting_structure": "a calculated one, made by putting other elements into a structure from the Materials Project or the Crystallography Open Database and relaxing it with the learned potential PET-OMat"}, "values": {"mean_charges_e": {"Na": 0.88, "V": 1.35, "Br": -0.73}, "charges_of_unlike_sites_e": {"Br1": -0.69, "Br2": -0.74}, "mean_basin_volumes_Å3": {"Na": 10.0, "V": 12.3, "Br": 35.6}}, "ground_state": {"method": "r²SCAN+U+rVV10", "program": "our DFT code", "energy_above_hull_meV_per_atom": 31, "magnetic_order": "antiferromagnetic"}, "notes_on_the_results": {"notes": ["The basins leave out 2% of the cell, where the density is under 0.001 electrons per bohr³.", "The remaining notes are on the crystal's structure and ground state.", "In its magnetic order, a distortion strains the crystal by up to 0.2% and shifts atoms by up to 0.02 Å, which is averaged out in the structure that is given."]}, "run_times": {"this_property": ["Our DFT code, r²SCAN+U+rVV10 single point with Bader charges (26 atoms, 64 k-points, spin-polarised): 96 s on 16 vCPUs (Intel Xeon)."]}}